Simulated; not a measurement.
{"film": "amorphous InGaZnO₄ of low density (4.75 g/cm³)", "defect": "one added H", "series": "Added H atoms in amorphous InGaZnO₄ of low density (4.75 g/cm³), from site to site", "method": "Plane-wave PAW DFT in our DFT code, at the one k-point (¼, ¼, ¼) and at the film's own fixed lattice. r²SCAN found the structures, with the middle of a smooth cutoff at 330 eV in the searches and then at 540 eV. HSE06, DD-PBE0 and HISS are single points at those structures, at 510 eV. DD-PBE0 has 1/ε∞ = 0.337 of exact exchange, by the film's calculated ε∞, and HISS is a double range-separated hybrid. An even number of electrons was relaxed without spin, and then tested for a lower magnetic state in r²SCAN, but in the hybrids only at saddles with a narrow gap. \"HSE06, relaxed\" is no single point, but has each structure converged again in HSE06. At each charge DFT relaxed starting structures about the site, and for a full shell that stayed there a learned potential proposed more. The lowest form at the site was taken, which needn't be the lowest in the cell. Where hops were searched, it then settled, step by step, into any lower minimum that it reaches with its electrons kept, either over less than 0.2 eV or, if that minimum is no hop away, by a way no higher than its lowest hop. Values are for the settled form unless they say otherwise. H was searched throughout one sphere, of radius 3.5 Å about an O, so its forms lie at different places. At +1 it's a hydroxyl. At −1 it was searched as H⁻ on metal, and separately as a hydroxyl beside two electrons that metals trap within 4.2 Å of the H, and a level takes the lower of those in each method unless it says otherwise. That second search mostly began by drawing two metals together as the O between them made way. It had no learned potential, hops or settling, so how fast its form arises is unknown, and charge 0 wasn't started from it. A formation energy has the Fermi level at the conduction edge, counts O from ½O₂ and H from ½H₂ at rest, and has Kumagai and Oba's correction for a charge's images. A level (q/q′) is the Fermi level at which those charges tie. Levels are counted from the same method's conduction edge in the perfect cell, with its atoms at rest, so a negative one is in the gap and a positive one in the band. That edge is at Γ, from a 2×2×2 mesh. Electrons that spread over more than a quarter of the atoms are the band's, and give no value. Atoms' shares and charges, lengths and harmonic wavenumbers are r²SCAN's. A free energy adds the ideal gas and three modes for each atom that comes or goes, and no other change in the film's vibrations or edges. To see whether the glass itself had relaxed, each full shell's form was undone, with any missing O put back in the best of up to 25 holes. A form one hop away wasn't, and may include such a gain. It's the end of one of the lowest few hops, and others may end lower. In, Ga and Zn count as bonded to O within 2.65, 2.35 and 2.5 Å, and to H within 2.45, 2.2 and 2.25. A bond to O is broken or made if it passes that by 0.15 Å on both sides. Coordinates are in Å from the O, the vacant site, the H or the middle of two H.", "film's_making": "The film is modelled by 8 cubic, periodic and stoichiometric cells of 168 atoms, with no surface and no hydrogen of their own. A learned potential cooled each from a melt, at 10 K/ps from 1,900 to 700 K, in a swollen box that it then released, which left it less dense, with wider voids. r²SCAN relaxed the cells to zero pressure, though a cube keeps a shear stress of about 1 GPa, and aged them: it put a vacancy (neutral, and +2) or a proton at each O, or a hydride beside each metal atom, relaxed, undid that and relaxed again, and kept any form that was over 0.04 eV lower with no O–O or metal–metal bond. A wider search can still find lower ones. A sputtered or ALD film isn't made so, and its structure may differ.", "known_errors": "At 34 sites r²SCAN's search was repeated with twice the effort and another seed. Of their 60 forms, 49 kept their energy within 0.05 eV. Seven came out lower, by up to 0.4 eV (about 30% of r²SCAN's gap), and four higher, by up to 0.75. Forms in five compositions were relaxed again in cells eight times as large, in r²SCAN at the lower cutoff and with no new search. Some bare vacancies then gave their electrons to the band, and fell by 0.4 to 1.5 eV (30% of r²SCAN's gap or more), so the small cell can hold forms that a film wouldn't. They were all three neutral ones whose filled level lay within 0.3 eV of the conduction edge, three of 13 from there to 0.7, and seven of nine at +1 within 0.6, but none of 13 deeper forms. With electrons kept at the defect, 39 levels moved by 0.05 eV (root mean square; 4% of that gap), and 81 formation energies by 0.06, but 20 others, in which more than five atoms move over 0.5 Å, by 0.18 (15%). At the same structures, 16 r²SCAN levels differed in VASP by 0.04 eV, and 40 formation energies by 0.07 (root mean squares; 3 and 5% of the gap). From each method's conduction edge, 29 levels lay on average 0.57 eV higher in r²SCAN than in the RPA with G₀W₀'s edge, and 0.40 higher in HSE06 (19 and 14% of G₀W₀'s gap). DD-PBE0's and HISS's differed from the RPA's by 2 and 5% of it (root mean squares), though their gaps are 17% wider. Those tests were made before the hydroxyl was searched at −1. With about twice the starts its energy stayed within 0.05 eV at 17 of 24 sites, fell at six, by up to 0.3 eV (about 25% of r²SCAN's gap), and rose at one, by 0.4. A site then also starts from the whole cell's other minima, which lowered about one in eight, by a median of 0.3 eV and up to 1.2. Others may be missed by as much. In cells eight times as large, 20 forms with two electrons trapped beside one H were relaxed again too. Five of the nine whose filled level lay over r²SCAN's conduction edge or within 0.3 eV of it gave them to the band, but none of 11 deeper ones. With their electrons kept, their levels moved by 0.05 eV (root mean square; 3% of r²SCAN's gap). With the hydroxyl, 13 r²SCAN levels differed in VASP by 0.02 eV (2% of the gap), and 11 lay on average 0.57 eV over the RPA's, HSE06's 0.36 over, DD-PBE0's 0.04 under and HISS's 0.06 over (19, 12, 1 and 2% of G₀W₀'s gap). The correction for images puts its whole charge at the H, which by a model of two point charges lowers its level by about 0.02 eV.", "lab_check": "We found no measured thermodynamic level or formation energy of this defect in an amorphous film, so those and their trends with composition are unchecked. r²SCAN and HSE06 make H a shallow donor in crystalline ZnO, In₂O₃ and β-Ga₂O₃, as H or muonium is observed to be, while DD-PBE0 and HISS put its (+1/−1) level 0.3 eV under β-Ga₂O₃'s conduction edge. In dense amorphous InGaZnO₄ each method makes the lowest H⁺ stabler than the lowest H⁻ up to the conduction edge, in all eight cells, and in HSE06 no neutral atom was stable at any of 58 sites, as measured carriers and muons imply. A hydroxyl beside two trapped electrons, which was searched after that check, is stabler than the cell's lowest H⁺ at the edge in one of them in DD-PBE0 and HISS, and in none in r²SCAN or HSE06. With no bar set, H⁻'s filled level there (at the 50 or so sites where it stood out from the valence band) was on average 27% shallower in HSE06 than a measured state that grows with H but may be OH's, and 3 to 6% deeper in HISS and DD-PBE0. Five of hydrogen's harmonic wavenumbers in crystalline ZnO and In₂O₃ were 5.3% from measured ones in r²SCAN (root mean square, with the stretches' anharmonicity taken out), which just misses our bar of 5%. HSE06's gap of amorphous InGaZnO₄ is 21% under measured ones, and DD-PBE0's and HISS's are 8 to 9% over.", "cell": {"atoms": "In24 Ga24 Zn24 O96", "side_Å": 13.91, "film's_density_g/cm³": 4.75}, "site": "cell 2, site 127, an O that was chosen at random, apart from its cell's others", "cell's_gap_eV": {"r²SCAN": 1.58, "HSE06": 2.71, "DD-PBE0": 4.26, "HISS": 3.59, "HSE06, relaxed": 2.72}, "calculated_static_permittivity_in_the_correction": 8.0, "charges": [{"charge": "+1", "starting_structures": "50, of which 8 went to another place or bonding", "hydrogen_is": "a hydroxyl", "hydrogen": [{"nearest_O_Å": 1.034, "next_O_Å": 1.46, "between_those_O_Å": 2.49, "nearest_O's_metals": "Ga at 1.81 Å (4 O), Zn at 1.96 Å (4 O)", "Bader_charge_e": 0.63}], "from_the_chosen_site_Å": 1.35, "film's_change": {"furthest_move": "In by 1.43 Å", "move_over_0.5_Å": "1 In, 6 O, 1 Ga and 2 Zn", "bonds_broken": "2 In–O, 2 Ga–O and 2 Zn–O", "bonds_made": "1 In–O, 1 Ga–O and 3 Zn–O"}, "atoms_within_3.5_Å_xyz": "H 0.00 0.00 0.00; O -0.38 0.86 0.42; O 0.58 -1.23 -0.52; Ga 0.55 2.07 -0.56; Zn 0.03 0.48 2.30; Zn -0.62 -2.17 0.79; O -0.72 -1.33 2.50; In -0.49 -2.03 -2.27; Ga 2.27 -1.77 -1.16; O 0.71 1.83 -2.44; O 2.03 0.41 2.38; O 2.41 2.09 -0.26; O -1.67 -2.79 -0.68", "H's_wavenumbers_cm⁻¹": [2420, 1407, 1037], "formation_energy_eV": {"r²SCAN": -0.41, "HSE06": -0.29, "DD-PBE0": 0.3, "HISS": 0.0, "HSE06, relaxed": -0.27}, "of_which_the_images'_correction_in_r²SCAN_eV": 0.12, "a_lower_form_one_hop_away": {"hop": "the proton moves to another O", "barrier_in_r²SCAN_eV": 1.18, "formation_energy_eV": {"r²SCAN": -0.6, "HSE06": -0.45, "DD-PBE0": 0.14, "HISS": -0.2, "HSE06, relaxed": -0.42}}}, {"charge": "0", "searched_without": "any start from the hydroxyl beside trapped electrons, which with one electron may be a form too, and the lowest", "starting_structures": "2, of which 1 trapped their charge elsewhere in the film and 1 gave electrons to the conduction band", "no_form": "r²SCAN found none here, and the hybrids weren't tried."}, {"charge": "−1", "searched_as": "H⁻ on metal", "starting_structures": "45, of which 8 went to another place or bonding and 1 gave electrons to the conduction band", "hydrogen_is": "H on metal", "hydrogen": [{"nearest_O_Å": 2.863, "its_metals": "Ga at 1.53 Å (3 O)", "Bader_charge_e": -0.34}], "from_the_chosen_site_Å": 3.89, "film's_change": {"furthest_move": "Ga by 1.89 Å", "move_over_0.5_Å": "1 Ga, 2 Zn and 2 O", "bonds_broken": "2 Ga–O and 1 Zn–O", "bonds_made": "1 Ga–O and 3 Zn–O"}, "atoms_within_3.5_Å_xyz": "H 0.00 0.00 0.00; Ga 1.37 0.41 0.55; O 2.71 0.30 -0.88; O 1.88 -0.11 2.21; O 1.87 2.21 0.85; O 1.07 -2.02 -2.02; Ga 1.98 -0.51 -2.44; O 0.91 0.73 -3.26", "H's_wavenumbers_cm⁻¹": [2032, 590, 517], "formation_energy_eV": {"r²SCAN": 0.56, "HSE06": 0.4, "DD-PBE0": -0.19, "HISS": 0.11, "HSE06, relaxed": 0.36}, "of_which_the_images'_correction_in_r²SCAN_eV": 0.15, "to_add_for_a_free_energy_eV": {"for its H, against 0.05 bar of H₂": {"100 °C": 0.31}}}, {"charge": "−1", "searched_as": "a hydroxyl beside two trapped electrons", "starting_structures": "98, of which 17 went to another place or bonding, 26 gave electrons to the conduction band and 6 trapped their charge elsewhere in the film. The structure given was relaxed from a minimum of another search in this cell", "hydrogen_is": "a hydroxyl", "hydrogen": [{"nearest_O_Å": 1.023, "next_O_Å": 1.52, "between_those_O_Å": 2.53, "nearest_O's_metals": "Ga at 1.85 Å (4 O), In at 2.27 Å (5 O)", "Bader_charge_e": 0.62}], "trapped_electrons": {"of_the_highest_filled_level": "In with 4 O has 21% (and gains 0.59 e), In with 4 O has 19% (and gains 0.55 e)", "closest_of_those_metals": "In–In at 2.79 Å, against 3.75 in the perfect film"}, "from_the_chosen_site_Å": 3.42, "film's_change": {"furthest_move": "Zn by 1.97 Å", "move_over_0.5_Å": "3 Zn, 4 O and 1 In", "bonds_broken": "5 In–O and 3 Zn–O", "bonds_made": "1 In–O, 1 Ga–O and 2 Zn–O"}, "atoms_within_3.5_Å_xyz": "H 0.00 0.00 0.00; O -0.33 -0.80 -0.54; O 0.41 0.99 1.08; Zn -0.95 0.01 2.06; Ga -1.58 -0.25 -1.78; In 1.61 -1.84 -1.11; In 2.37 0.55 1.45; Zn -0.65 2.74 0.98; O 2.73 -1.25 0.59; O -1.48 2.76 -0.78; O -2.06 -1.49 1.99; O -0.94 0.93 -3.03; O -1.89 1.69 2.20; O 1.37 -0.89 -2.94; O 0.56 -2.20 2.50", "H's_wavenumbers_cm⁻¹": [2569, 1275, 1096], "trapped_electrons'_Kohn–Sham_level_eV": {"r²SCAN": -0.43, "HSE06": -1.02, "DD-PBE0": -2.3, "HISS": -1.5, "HSE06, relaxed": -1.09}, "formation_energy_eV": {"r²SCAN": 0.61, "HSE06": 0.36, "DD-PBE0": -0.12, "HISS": 0.36, "HSE06, relaxed": 0.33}, "of_which_the_images'_correction_in_r²SCAN_eV": 0.12, "relaxed_at_+1,_in_r²SCAN_at_the_lower_cutoff": {"over_the_form_given_at_+1_eV": 0.22, "film's_furthest_atom_from_its_first_place_Å": 1.79}}], "level_(+1/−1)_from_the_conduction_edge_eV": {"r²SCAN": 0.48, "HSE06": 0.33, "DD-PBE0": -0.25, "HISS": 0.05, "HSE06, relaxed": 0.3}, "that_level_with_each_form_at_−1_eV": {"searched as H⁻ on metal": {"r²SCAN": 0.48, "HSE06": 0.35, "DD-PBE0": -0.25, "HISS": 0.05, "HSE06, relaxed": 0.32}, "searched as a hydroxyl beside two trapped electrons": {"r²SCAN": 0.51, "HSE06": 0.33, "DD-PBE0": -0.21, "HISS": 0.18, "HSE06, relaxed": 0.3}}, "that_level_with_the_lower_forms_one_hop_away_eV": {"r²SCAN": 0.58, "HSE06": 0.41, "DD-PBE0": -0.16, "HISS": 0.15, "HSE06, relaxed": 0.38}, "stable_charge_at_the_conduction_edge,_before_any_hop": {"r²SCAN": "+1", "HSE06": "+1", "DD-PBE0": "−1", "HISS": "+1", "HSE06, relaxed": "+1"}, "those_methods_agree_on_it": false, "notes": ["At charge +1, the film doesn't go back once the defect is undone, but in r²SCAN stays 0.19 eV over where it began.", "In the first form at −1, it settled outside the places or the bonding that were searched, and the values are for where it went.", "In the second form at −1, a start whose charge was trapped further off, and so doesn't count as this defect's, lay 0.2 eV lower in the search.", "In the second form at −1, the film doesn't go back once the defect is undone, but in r²SCAN stays 0.07 eV over where it began."], "note_on_the_runs": "A run of rough relaxations has up to four, with the time of all and the steps of the longest.", "run_times": ["rough r²SCAN relaxations of a search, in our DFT code, 31 runs (168 to 169 atoms): 80 to 725 s each on 8 vCPUs (AMD EPYC, Intel Xeon).", "relaxations with a learned potential, and not DFT, 2 runs (169 atoms): 4 to 8 s each on one shared H100.", "r²SCAN relaxation and single point, in our DFT code, 5 runs (168 to 169 atoms): 296 to 358 s each on 8 vCPUs (AMD EPYC, AMD EPYC 9755).", "single points in HSE06, DD-PBE0, HISS, with the search for lower states, in our DFT code, 3 runs (169 atoms): 45 to 60 s each on one H100.", "HSE06 relaxation and single point, in our DFT code, 3 runs (168 to 169 atoms): 22 to 29 s each on one H200.", "r²SCAN force constants by finite differences, in our DFT code, 3 runs (169 atoms): 331 to 954 s each on 8 vCPUs (AMD EPYC, AMD EPYC 9755).", "the molecule H₂ in each method, in our DFT code (2 atoms): 55 s on one H200.", "rough r²SCAN relaxations of a search, in our DFT code, 28 runs (168 to 169 atoms): 196 to 3,994 s each on 4 vCPUs (AMD EPYC, AMD EPYC 9755, Intel Xeon).", "HSE06 relaxation and single point, in our DFT code (169 atoms): 27 s on one H100.", "rough r²SCAN relaxations of a search, in our DFT code (168 atoms): 14 s on one H200.", "r²SCAN relaxation and single point, in our DFT code (168 atoms): 16 s on one H200.", "single points in HSE06, DD-PBE0, HISS, with the search for lower states, in our DFT code (168 atoms): 40 s on one H200.", "single points in r²SCAN, HSE06, DD-PBE0, HISS, with the search for lower states, in our DFT code (168 atoms): 138 s on one H200.", "single points in HSE06, with the search for lower states, in our DFT code (168 atoms): 42 s on one H200."]}